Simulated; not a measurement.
{"formula": "Ca8Cr3N8", "space_group": "C2/m", "property": "band gap", "method": {"name": "HSE06, without phonons or spin–orbit coupling", "program": "dft", "known_error": "In our tests HSE06 and r²SCAN disagreed on which magnets are half-metals, as on Co₂MnSi and Co₂FeSi, and we have no test of one spin's gap against measurement."}, "notes": ["HSE06 exaggerates a metal's splitting of the spins, and can make a half-metal of one that really has no such gap, or no moments.", "The calculation keeps the crystal's symmetry, so it could miss a gap that needs orbitals or charges to order, or atoms to pair.", "The remaining notes are on the crystal's structure and ground state.", "r²SCAN can give a metal moments that are too large, or that the real one lacks, and can choose the wrong order.", "r²SCAN puts the magnetic metals Cr, Fe and Co too low in energy beside many of their compounds, so this crystal's energy above the hull may be too high."], "caution": "The crystal's structure or ground state is in some doubt; see the notes after the results.", "structure": {"cell": {"a": 17.868, "b": 4.975, "c": 7.206, "beta": 106.92}, "sites": [["Ca", "4i", 0.0957, 0, 0.4576], ["Ca", "4i", 0.1672, 0, 0.9672], ["Ca", "4i", 0.3055, 0, 0.7011], ["Ca", "4i", 0.4706, 0, 0.2395], ["Cr", "2a", 0, 0, 0], ["Cr", "4i", 0.3114, 0, 0.2956], ["N", "4i", 0.0278, 0, 0.7824], ["N", "4i", 0.2198, 0, 0.3286], ["N", "4i", 0.3206, 0, 0.0666], ["N", "4i", 0.3962, 0, 0.4937]], "relaxed_in": "r²SCAN", "starting_structure": "a calculated one from the Alexandria database"}, "values": {"band_gap_eV": 0.0, "gap_of_one_spin_eV": 2.72}, "ground_state": {"method": "r²SCAN", "program": "dft", "energy_above_hull_meV_per_atom": 57, "band_gap_eV": 0.0, "magnetic_order": "ferrimagnetic"}, "notes_on_the_results": {"notes": ["The valence and conduction bands overlap, by at least 0.32 eV.", "It is a half-metal in HSE06: the spin of the positive moments has a gap of 2.72 eV, with the Fermi level about 2.4 eV above the gap's lower edge.", "In r²SCAN it is a half-metal too.", "The remaining notes are on the crystal's structure and ground state.", "Without a U, r²SCAN may turn an insulating nitride with moments into a metal: in our tests HSE06 opened a gap of over 0.3 eV in 12 of 40 such metals."]}, "run_times": {"this_property": ["HSE06 single point with band energies (19 atoms, 64 k-points, bands at 13 k-points, spin-polarised): 2.8 min on 16 vCPUs (AMD EPYC).", "HSE06 single point with band energies (19 atoms, 64 k-points, bands at 13 k-points, spin-polarised): 3.5 min on 32 vCPUs (AMD EPYC).", "PBEsol+U single point, 3 runs (19 atoms, 9 k-points, spin-polarised): 8 to 9 s each on 4 vCPUs (AMD EPYC), summing to 26 s.", "PBEsol+U search for the lowest filling of the orbitals (19 atoms, 9 k-points, spin-polarised, light settings): 2.6 min on 4 vCPUs (AMD EPYC).", "PBEsol+U single point (19 atoms, 9 k-points, spin-polarised): 92 s on 4 vCPUs (AMD EPYC).", "Together these used 2.9 vCPU-hours."]}}